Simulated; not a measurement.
{"formula": "NaAlGe", "space_group": "P4/nmm", "property": "surface energy and work function", "of": {"face": "(0 0 1)", "termination": "Na, with Ge at 1.09 Å beneath it as cut"}, "method": {"name": "r²SCAN on a slab", "program": "dft", "known_error": "In our r²SCAN tests, work functions were 0.2 eV too low on average and up to 0.7 (37 faces of 16 crystals), and five elements' mean surface energies within 21% of measurement; compounds' are untested."}, "notes": ["The surface stress is rough: in our test on one face of a metal, it went from 0.8 to 1.9 N/m with the mesh and the thickness.", "The cut breaks 23.3 Na–Na (3.57 Å) and 11.6 Na–Ge (3.13 Å) bonds per nm², for the two new faces together.", "The slab is bare and stoichiometric. A learned potential (PET-OMat) chose its cut and starting positions, from which r²SCAN relaxed it. A reconstruction may have been missed, and no other thickness was tried."], "caution": "Some of these results are doubtful; see the notes after them.", "structure": {"origin_choice": 2, "cell": {"a": 4.144, "c": 7.357}, "sites": [["Na", "2c", 0.25, 0.25, 0.3614], ["Al", "2a", 0.75, 0.25, 0], ["Ge", "2c", 0.25, 0.25, 0.7863]], "relaxed_in": "r²SCAN", "starting_structure": "a measured one from the Crystallography Open Database", "slab": {"atoms": 12, "thickness_A": 14.7, "surface_cell": {"a": 4.14, "b": 4.14, "gamma": 90.0}}}, "values": {"surface_energy_J_per_m2": 0.26, "work_function_eV": 2.07, "tensile_surface_stress_averaged_over_directions_N_per_m": 0.5, "outer_atoms_move_out_from_slab_middle_A": {"Na": -0.06}}, "ground_state": {"method": "r²SCAN", "program": "dft", "energy_above_hull_meV_per_atom": 0, "magnetic_order": "none"}, "notes_on_the_results": {"notes": ["The atoms of so soft a crystal can stay where the learned potential left them, with forces under the limit, so the outer atoms' moves are unsure.", "The remaining notes are on the crystal's structure and ground state.", "The ground state's bands, in r²SCAN, touch or overlap only slightly, and that functional can close a real gap."]}, "run_times": {"this_property": ["The learned potential PET-OMat, first guess at the structure, which DFT may not use (6 atoms): 8 s on 4 vCPUs (AMD EPYC).", "The learned potential PET-OMat, screening and relaxations of candidate slabs, 3 runs (at most 112 atoms): from 34 s (1 face) to 2.4 min (12 faces) on 16 vCPUs, summing to 3.7 min.", "r²SCAN relaxation in a fixed cell, 4 runs (cell with vacuum): from 11 s (12 atoms, 81 k-points, 4 steps) to 1.7 min (48 atoms, 27 k-points, 4 steps) on 16 vCPUs (Intel Xeon), summing to 2.8 min.", "r²SCAN single point, 4 runs: from 26 s (6 atoms, 1,764 k-points) to 67 s (6 atoms, 1,792 k-points) on 4 vCPUs (Intel Xeon), summing to 3.1 min.", "r²SCAN single point, 4 runs: from 37 s (24 atoms, 112 k-points, cell with vacuum) to 2.0 min (48 atoms, 56 k-points, cell with vacuum) on 16 vCPUs (Intel Xeon), summing to 4.0 min.", "r²SCAN single point with band energies (24 atoms, 112 k-points, bands at 26 k-points, cell with vacuum): 39 s on 16 vCPUs (Intel Xeon).", "Together these used 3.2 vCPU-hours.", "These runs were for 4 cuts of its faces together."]}}